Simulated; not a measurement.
{"formula": "C20H14Co", "space_group": "P-1", "property": "magnetic ground state among collinear orders", "method": {"name": "r²SCAN+rVV10", "program": "dft", "known_error": "On insulators without a U in our tests, it told rightly whether a magnet has a net moment or is an antiferromagnet in 124 of 135, missed measured ordered moments by 0.4 μB on average, and gave an order to 9 of 22 that really have none. Its competing phases and elements may have used any of our builds. Put on one zero, their energies agreed within 0.13 meV per atom in nine of ten, but about one magnetic run in fifty ended in another state."}, "notes": ["The moments are spins alone, and a site's is that within a sphere whose radius is about 0.4 of its atom's shortest bond.", "Without a U, the gap in r²SCAN+rVV10 of a compound with moments on an open d shell can be several times too narrow."], "caution": "Some of these results are doubtful; see the notes after them.", "values": {"magnetic_order": "antiferromagnetic", "kind_of_order_is_decided_in_this_method": true, "net_moment_μB_per_formula_unit": 0.0, "site_moments_μB": {"Co": [0.78, -0.78]}, "list_of_orders": [{"order": "the ground state's order (spins opposed in all of the Co–Co pairs at 5.26 Å, all at 6.53 Å and all at 6.84 Å)", "energy_meV_per_magnetic_atom": -5.8}, {"order": "spins opposed in none of the Co–Co pairs at 5.26 Å, all at 6.53 Å and all at 6.84 Å", "energy_meV_per_magnetic_atom": -5.8}, {"order": "spins opposed in all of the Co–Co pairs at 5.26 Å, all at 6.53 Å and none at 6.84 Å", "energy_meV_per_magnetic_atom": -5.4}, {"order": "spins opposed in none of the Co–Co pairs at 5.26 Å, all at 6.53 Å and none at 6.84 Å", "energy_meV_per_magnetic_atom": -5.4}, {"order": "parallel spins", "energy_meV_per_magnetic_atom": 0}]}, "structure": {"cell": {"a": 7.649, "b": 9.5, "c": 9.763, "alpha": 74.69, "beta": 74.93, "gamma": 71.76}, "sites": [["Co", "2i", 0.0611, 0.3149, 0.2461], ["C", "2i", 0.0259, 0.7819, 0.3809], ["C", "2i", 0.062, 0.8157, 0.2249], ["C", "2i", 0.0888, 0.1239, 0.85], ["C", "2i", 0.1412, 0.4958, 0.8299], ["C", "2i", 0.1492, 0.5065, 0.6818], ["C", "2i", 0.1663, 0.1808, 0.5453], ["C", "2i", 0.1732, 0.654, 0.6071], ["C", "2i", 0.1775, 0.6301, 0.8465], ["C", "2i", 0.1848, 0.7112, 0.4499], ["C", "2i", 0.2058, 0.7242, 0.7091], ["C", "2i", 0.2288, 0.2057, 0.3864], ["C", "2i", 0.2423, 0.1047, 0.2939], ["C", "2i", 0.2484, 0.7876, 0.1456], ["C", "2i", 0.2705, 0.0921, 0.7763], ["C", "2i", 0.3078, 0.1195, 0.6246], ["C", "2i", 0.3053, 0.1736, 0.1503], ["C", "2i", 0.3065, 0.3275, 0.2988], ["C", "2i", 0.3418, 0.3129, 0.1534], ["C", "2i", 0.364, 0.6859, 0.3669], ["C", "2i", 0.3971, 0.7252, 0.2153], ["H", "2i", 0.0568, 0.1048, 0.9674], ["H", "2i", 0.1155, 0.4027, 0.9168], ["H", "2i", 0.1248, 0.4262, 0.6334], ["H", "2i", 0.1827, 0.6524, 0.948], ["H", "2i", 0.1991, 0.0009, 0.3293], ["H", "2i", 0.2306, 0.8349, 0.685], ["H", "2i", 0.2712, 0.8174, 0.0282], ["H", "2i", 0.3238, 0.1296, 0.0546], ["H", "2i", 0.3165, 0.4213, 0.3366], ["H", "2i", 0.3871, 0.045, 0.8328], ["H", "2i", 0.3911, 0.3915, 0.0601], ["H", "2i", 0.4523, 0.0939, 0.5671], ["H", "2i", 0.4825, 0.6325, 0.421], ["H", "2i", 0.4597, 0.2967, 0.8443]], "relaxed_in": "r²SCAN+rVV10", "starting_structure": "a measured one from the Crystallography Open Database"}, "ground_state": {"method": "r²SCAN+rVV10", "program": "dft", "energy_above_hull_meV_per_atom": 202}, "notes_on_the_results": {"notes": ["By their coarse meshes of k-points, the list's energies can be several meV off.", "Spins are opposed in all of the Co–Co pairs at 5.26 Å and in all at 6.52 Å. The spins form alternating (102) layers, 4.3 Å apart.", "This is the lowest state found from 17 collinear starts. The list's distances and energies, per Co, are from rougher runs with fewer k-points, on the structure relaxed from parallel spins. With the two compared states relaxed and with the full k-points, this state lies 5.9 meV per Co below parallel spins. The list leaves out further states, from −5.3 up."]}}